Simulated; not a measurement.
{"formula": "HfRhPdIn", "space_group": "F-43m", "property": "Bader charges", "method": {"name": "r²SCAN, with Bader's analysis of the density", "program": "our DFT code", "known_error": "In our tests on over 100 crystals, our DFT code's and VASP's mean charges of an element differed by 0.01 e in the median, and by about 0.3 e at most, in perchlorates, where our DFT code's match a calculation with all the electrons."}, "notes": ["A Bader charge is not an oxidation state: in a salt it's usually smaller, and in an alloy it also counts how the atoms share the space.", "Our own script averages the atoms' charges, and gives any maximum of the density on a bond between two like atoms of a non-metal or metalloid to those atoms.", "Electrons between the atoms, as in an electride, count as an atom's unless the density has a maximum there.", "The values leave out spin–orbit coupling."], "values": {"mean_charges_e": {"Hf": 1.75, "Rh": -1.2, "Pd": -0.94, "In": 0.39}, "mean_basin_volumes_Å3": {"Hf": 13.2, "Rh": 20.1, "Pd": 18.9, "In": 16.3}}, "structure": {"cell": {"a": 6.496}, "sites": [["Hf", "4a", 0, 0, 0], ["Rh", "4c", 0.25, 0.25, 0.25], ["Pd", "4d", 0.75, 0.75, 0.75], ["In", "4b", 0.5, 0.5, 0.5]], "relaxed_in": "r²SCAN", "starting_structure": "a calculated one from the Alexandria database"}, "ground_state": {"method": "r²SCAN", "program": "our DFT code", "energy_above_hull_meV_per_atom": 36, "magnetic_order": "none"}, "run_times": {"this_property": ["Our DFT code, r²SCAN single point with Bader charges (4 atoms, 15×15×15 k-mesh): 15 s on 4 vCPUs (AMD EPYC)."]}}